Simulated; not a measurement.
{"formula": "Nb2VMo2", "space_group": "R-3m", "property": "plasma frequency and Fermi velocity", "method": {"name": "r²SCAN", "program": "The DFT code and BoltzTraP2 26.3.1", "known_error": "In our tests on 28 metals, its plasma frequencies missed the measured ones by 13% in the median and were mostly too high, most of all in the magnets Fe and FeSn, at 1.7 and 2.6 times the measured."}, "notes": ["BoltzTraP2 interpolated the bands from 6000 irreducible k-points. The sums over the Fermi surface are at 300 K, without spin–orbit coupling. The plasma frequency is Drude's, unscreened. All electrons are taken to have one mean free path λ, which isn't calculated. Correlations that make electrons heavier are left out."], "values": {"plasma_frequency_eV": 5.9, "rms_fermi_velocity_1e5_m_per_s": 5.4, "resistivity_times_mean_free_path_1e-16_ohm_m2": 8.22, "lowest_plasma_frequency_eV": 5.87, "highest_plasma_frequency_eV": 5.92, "resistivity_times_mean_free_path_along_best_axis_1e-16_ohm_m2": 7.87, "resistivity_times_mean_free_path_along_worst_axis_1e-16_ohm_m2": 9.04}, "structure": {"cell": {"a": 4.442, "c": 14.04}, "sites": [["Nb", "6c", 0, 0, 0.2043], ["V", "3a", 0, 0, 0], ["Mo", "6c", 0, 0, 0.3999]], "relaxed_in": "r²SCAN", "starting_structure": "a calculated one from the Alexandria database"}, "ground_state": {"method": "r²SCAN", "program": "dft", "energy_above_hull_meV_per_atom": 46, "magnetic_order": "none"}, "notes_on_the_results": {"notes": ["The plasma frequency is 5.92 eV in the ab plane and 5.87 along c, with a root mean square of 5.90. On their own k-mesh, these sums have 0.73 states per eV and atom at the Fermi level.", "The resistivity times λ is 7.87 × 10⁻¹⁶ Ω m² in the ab plane and 9.04 along c, with a harmonic mean of 8.22."]}, "run_times": {"this_property": ["r²SCAN single point with band energies, 6 runs (5 atoms, 675 k-points): from 10 s (bands at 111 k-points) to 23 s (bands at 320 k-points) on 4 vCPUs (AMD EPYC), summing to 1.8 min.", "r²SCAN single point with band energies, 9 runs (5 atoms, 675 k-points): from 6 s (bands at 765 k-points) to 11 s (bands at 1,000 k-points) on 16 vCPUs (AMD EPYC), summing to 75 s.", "BoltzTraP2, band interpolation and Boltzmann transport, 4 runs (5 atoms, 6 bands): from 9 s (111 irreducible k-points) to 29 s (2,000 irreducible k-points) on 4 vCPUs (Intel Xeon), summing to 62 s.", "BoltzTraP2, band interpolation and Boltzmann transport (5 atoms, 6 bands, 6,000 irreducible k-points): 2.4 min on 32 vCPUs (Intel Xeon).", "Together these used 1.8 vCPU-hours."]}}